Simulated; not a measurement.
{"material": "amorphous Hf₆₆Al₂₀La₁₄ oxide", "family": "amorphous high-κ oxides", "design": {"base": "Hf", "second": "La", "second_percent": 14, "third": "Al", "third_percent": 20, "fourth": null, "fourth_percent": 0, "nitrogen": 0}, "nominal_atomic_percent": {"Al": 7.07, "Hf": 23.32, "La": 4.95, "O": 64.66}, "method": "One cell of this glass, which learned potentials quenched from the melt and DFT then relaxed. One cell's values scatter about the glass's. Springs kept the hot anions from pairing. So fast a quench leaves more disorder than a real glass has, and the composition may really crystallise or unmix. VASP then calculated the cells in r²SCAN+rVV10 at one k-point, without spin. A cell counts as relaxed if no force is over 0.15 eV/Å. A learned potential proposes how the ions follow a strain or a field, and directions in which it slides are pinned. That can leave one cell's modulus a fifth too high. The moduli are Voigt's averages, an upper bound. Neighbours are counted within 1.32 times the cation's usual distance to its three nearest anions, and their means are over the cations. The mean bond length averages each kind of bond's median. The formation energy is from the elements' crystals and molecules, whose runs had their own cutoff and k-meshes, with no correction. The electrons' responses are plain r²SCAN's. The spectrum is of independent electrons on a finer mesh, with the empty bands raised by HSE06's shift. Tauc's line is fitted where α is 30,000 to 200,000 per cm, and no gap is given where it ends well below the cells' lowest transitions. The index is at 633 nm, from ε∞ in a finite field, with that spectrum's dispersion.", "check_against_measurements": {"summary": "Against measurements on dense films and bulk glasses of oxides and oxynitrides, this method's mean error, and its root-mean-square error in a change, were: density 1% low and 5% (45 cases); Young's modulus 18% low and 21% (29 cases); index 1% high and 3% (34 cases); dielectric constant κ 3% low and 37% (76 cases); Tauc gap 13% low and 23% (31 cases, and 1 with no value). Over amorphous materials of all sorts, they were 1% high and 2% for 50 bond lengths, and 1% high and 13% for 53 coordination numbers. No formation energy or thermal conductivity was compared.", "properties": {"density": {"bar": "met", "least_change_taken_as_resolved": "12%"}, "Young's modulus": {"bar": "missed, with an error in a change of 21% (23% among films), against a bar of 11% and 64% for predicting no change", "least_change_taken_as_resolved": "26%"}, "refractive index": {"bar": "missed, with an error in a change of 4.1% among films, against a bar of 3.5% and 19% for predicting no change", "least_change_taken_as_resolved": "7%"}, "dielectric constant κ": {"bar": "missed, with an error in a change of 37% (45% among films), against a bar of 15% and 90% for predicting no change", "least_change_taken_as_resolved": "57%"}, "Tauc gap": {"bar": "missed, with an error in a change of 23%, against a bar of 9% and 39% for predicting no change", "least_change_taken_as_resolved": "26%"}, "mean bond length": {"bar": "missed, with an error in a change of 2.7% among films, against a bar of 2% and 22% for predicting no change", "least_change_taken_as_resolved": "4%"}, "mean coordination number": {"bar": "missed, with an error in a change of 13% (15% among films), against a bar of 10% and 69% for predicting no change", "least_change_taken_as_resolved": "17%"}}}, "atoms_in_the_cell": {"Al": 7, "Hf": 23, "La": 5, "O": 64}, "density_g_per_cm3": 7.998, "youngs_modulus_gpa": 140.484, "mean_coordination": 6.229, "mean_bond_length_angstrom": 2.138, "formation_energy_ev_per_atom": -3.655, "static_dielectric_constant": 17.97, "refractive_index": 2.018, "tauc_gap_ev": 5.588, "bulk_modulus_gpa": 118.702, "shear_modulus_gpa": 53.918, "electronic_dielectric_constant": 3.967, "hse06_gap_between_levels_at_gamma_ev": 5.128, "failures": [], "structure_from_the_learned_potential": {"cubic_cell_side_angstrom": 10.79, "positions_angstrom": {"Al": [[3.668, 5.53, 3.472], [7.514, 3.08, 1.223], [7.498, 9.986, 9.507], [5.48, 4.445, 1.041], [9.51, 6.669, 2.834], [4.36, 6.67, 6.336], [4.061, 8.818, 2.668]], "Hf": [[6.663, 4.965, 4.07], [0.666, 4.448, 8.756], [0.669, 4.449, 3.39], [1.957, 9.9, 0.693], [4.076, 3.637, 8.971], [2.214, 8.373, 8.497], [1.573, 1.285, 9.015], [9.161, 4.581, 5.98], [7.304, 7.969, 1.607], [2.175, 2.875, 0.992], [8.067, 4.49, 9.509], [0.583, 6.804, 6.294], [6.087, 9.679, 4.918], [7.659, 7.354, 7.043], [2.836, 3.98, 6.031], [4.505, 0.019, 8.251], [9.853, 10.415, 7.703], [0.171, 1.456, 5.31], [2.712, 9.102, 5.272], [0.11, 9.545, 3.333], [8.265, 1.864, 3.86], [3.231, 1.39, 4.121], [5.534, 6.45, 9.444]], "La": [[5.663, 0.428, 1.242], [9.793, 1.039, 0.407], [7.079, 1.937, 7.137], [9.881, 7.532, 9.849], [2.427, 6.407, 0.678]], "O": [[3.425, 1.797, 2.247], [2.127, 9.154, 2.693], [5.802, 10.372, 9.658], [3.797, 5.098, 7.451], [9.372, 8.376, 3.271], [7.116, 4.818, 0.558], [10.113, 5.785, 4.482], [3.701, 7.074, 2.617], [2.318, 3.008, 7.824], [6.731, 0.73, 4.354], [2.58, 4.512, 2.299], [5.647, 7.169, 7.466], [0.286, 5.976, 2.171], [5.151, 4.808, 2.694], [7.619, 6.412, 3.095], [8.39, 8.911, 8.374], [3.28, 2.148, 10.108], [3.057, 9.867, 7.063], [9.982, 0.583, 3.708], [2.775, 10.284, 9.44], [9.119, 0.9, 6.159], [4.155, 2.639, 5.329], [4.075, 10.306, 4.072], [7.767, 3.654, 2.887], [8.778, 3.684, 7.733], [8.996, 7.086, 1.063], [0.063, 10.595, 9.401], [2.169, 5.376, 4.633], [0.019, 9.842, 1.387], [0.296, 8.708, 7.436], [7.466, 5.76, 5.786], [5.947, 9.057, 2.83], [6.06, 4.311, 8.799], [5.785, 10.52, 6.782], [9.52, 6.477, 7.047], [2.651, 7.377, 6.592], [7.912, 1.391, 1.907], [4.872, 1.945, 8.086], [5.76, 2.709, 0.939], [8.41, 2.804, 10.539], [9.944, 5.205, 9.8], [1.432, 1.022, 0.446], [5.966, 7.394, 0.338], [0.582, 4.634, 6.64], [4.558, 8.164, 5.175], [0.23, 2.601, 9.543], [8.335, 0.59, 8.818], [9.965, 3.146, 4.623], [7.832, 9.62, 0.409], [1.692, 2.726, 4.676], [7.495, 3.331, 5.289], [7.609, 8.708, 5.626], [2.045, 4.424, 10.248], [1.377, 8.264, 10.43], [3.952, 9.68, 1.12], [0.416, 3.015, 1.942], [3.739, 7.437, 9.357], [7.599, 6.502, 9.051], [4.688, 5.463, 5.016], [0.898, 8.249, 4.86], [0.705, 0.873, 7.166], [1.113, 6.505, 8.464], [1.619, 0.104, 4.676], [4.41, 5.056, 10.603]]}}, "structure_relaxed_by_dft": {"cubic_cell_side_angstrom": 10.767, "positions_angstrom": {"Al": [[3.653, 5.52, 3.473], [7.496, 3.08, 1.226], [7.488, 9.965, 9.483], [5.461, 4.451, 1.044], [9.488, 6.643, 2.823], [4.348, 6.658, 6.337], [4.059, 8.802, 2.656]], "Hf": [[6.646, 4.953, 4.066], [0.661, 4.438, 8.735], [0.659, 4.422, 3.395], [1.953, 9.885, 0.686], [4.08, 3.628, 8.955], [2.196, 8.362, 8.469], [1.57, 1.29, 8.996], [9.138, 4.564, 5.977], [7.324, 7.979, 1.614], [2.167, 2.871, 0.997], [8.055, 4.476, 9.494], [0.583, 6.782, 6.258], [6.085, 9.648, 4.909], [7.645, 7.331, 7.028], [2.835, 3.981, 6.023], [4.496, 10.751, 8.234], [9.826, 10.407, 7.676], [0.182, 1.452, 5.291], [2.7, 9.07, 5.241], [0.102, 9.521, 3.319], [8.25, 1.854, 3.863], [3.237, 1.384, 4.128], [5.52, 6.452, 9.428]], "La": [[5.643, 0.444, 1.227], [9.772, 1.033, 0.42], [7.03, 1.933, 7.112], [9.86, 7.52, 9.802], [2.39, 6.396, 0.692]], "O": [[3.418, 1.777, 2.253], [2.128, 9.135, 2.696], [5.795, 10.334, 9.647], [3.795, 5.101, 7.455], [9.324, 8.365, 3.235], [7.096, 4.817, 0.553], [10.082, 5.769, 4.465], [3.696, 7.061, 2.614], [2.315, 3.015, 7.819], [6.707, 0.735, 4.366], [2.578, 4.485, 2.316], [5.64, 7.169, 7.449], [0.302, 5.965, 2.172], [5.132, 4.797, 2.699], [7.59, 6.402, 3.087], [8.373, 8.895, 8.346], [3.267, 2.161, 10.109], [3.048, 9.837, 7.039], [9.971, 0.586, 3.679], [2.759, 10.271, 9.421], [9.1, 0.884, 6.114], [4.163, 2.625, 5.347], [4.076, 10.276, 4.061], [7.754, 3.653, 2.887], [8.771, 3.661, 7.722], [8.988, 7.05, 1.052], [0.063, 10.571, 9.378], [2.15, 5.381, 4.629], [0.022, 9.802, 1.376], [0.29, 8.693, 7.404], [7.437, 5.743, 5.777], [5.943, 9.042, 2.823], [6.056, 4.276, 8.771], [5.775, 10.486, 6.764], [9.503, 6.453, 7.025], [2.637, 7.357, 6.566], [7.875, 1.389, 1.915], [4.841, 1.911, 8.086], [5.738, 2.717, 0.934], [8.396, 2.796, 10.527], [9.923, 5.197, 9.774], [1.429, 1.022, 0.454], [5.985, 7.406, 0.329], [0.589, 4.612, 6.613], [4.56, 8.14, 5.17], [0.231, 2.601, 9.538], [8.306, 0.593, 8.774], [9.954, 3.139, 4.616], [7.864, 9.617, 0.4], [1.705, 2.728, 4.659], [7.486, 3.326, 5.28], [7.618, 8.691, 5.612], [2.022, 4.425, 10.253], [1.373, 8.242, 10.402], [3.944, 9.656, 1.108], [0.398, 3.0, 1.95], [3.742, 7.456, 9.315], [7.585, 6.482, 9.021], [4.658, 5.439, 5.024], [0.879, 8.223, 4.831], [0.702, 0.893, 7.151], [1.114, 6.484, 8.443], [1.621, 0.098, 4.67], [4.401, 5.06, 10.576]]}}, "run_times": ["melt and quench on the learned potential PET-MAD-S 1.6 (with VASP's single points, to correct its pressure), 6 runs (99 to 102 atoms): 3,931 to 10,403 s each on 4 vCPUs (AMD EPYC, Intel Xeon).", "r²SCAN+rVV10 relaxation in VASP, 6 runs (99 to 102 atoms): 362 to 1,245 s each on 16 vCPUs (AMD EPYC, Intel Xeon).", "r²SCAN response to a field in VASP, 4 runs (99 to 102 atoms): 2,077 to 2,662 s each on 16 vCPUs (AMD EPYC, Intel Xeon).", "r²SCAN+rVV10 force constants in VASP, 4 runs (99 to 102 atoms): 774 to 1,088 s each on 16 vCPUs (AMD EPYC, Intel Xeon).", "r²SCAN+rVV10 elastic constants in VASP, 6 runs (99 to 102 atoms): 927 to 2,725 s each on 16 vCPUs (AMD EPYC, Intel Xeon).", "HSE06 levels in VASP, 4 runs (99 to 102 atoms): 178 to 327 s each on 16 vCPUs (AMD EPYC, Intel Xeon).", "r²SCAN optical spectrum in VASP, 4 runs (99 to 102 atoms): 744 to 1,043 s each on 16 vCPUs (AMD EPYC, Intel Xeon)."]}